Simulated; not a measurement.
{"formula": "Ba2PbB6O12", "space_group": "R-3c", "property": "effective masses", "method": {"name": "r²SCAN without spin–orbit coupling or phonons, as the bare bands' conductivity masses, averaged over each edge's carriers at 300 K", "program": "The DFT code and BoltzTraP2 26.3.1"}, "notes": ["A carrier's mass is the harmonic mean over directions.", "The distance to the next band is the least at one k-point, among the states within 0.1 eV of the edge.", "A density-of-states mass gives the effective density of states at 300 K, and can lie under the conductivity mass where a band isn't parabolic.", "Spin–orbit coupling on its heavy atoms can change the masses markedly.", "Coordinates of k are in the reciprocal axes of the conventional cell.", "The remaining notes are on the crystal's structure and ground state.", "The gap in r²SCAN is typically 20 to 30% too narrow, by our tests.", "With spin–orbit coupling a gap in r²SCAN is usually too narrow, so it needn't be nearer the real one than the gap without."], "caution": "Some of these results are doubtful; see the notes after them.", "structure": {"cell": {"a": 7.225, "c": 37.337}, "sites": [["Ba", "12c", 0, 0, 0.1484], ["Pb", "6a", 0, 0, 0.25], ["B", "36f", 0.0389, 0.2134, 0.4599], ["O", "36f", 0.0067, 0.2638, 0.7961], ["O", "36f", 0.0372, 0.2069, 0.5413]], "relaxed_in": "r²SCAN", "starting_structure": "a calculated one from the Materials Project"}, "values": {"electron_mass_mₑ": 1.5, "electron_masses_by_direction_mₑ": {"in the ab plane": 1.5, "along c": 1.5}, "electron_density_of_states_mass_mₑ": 3.7, "effective_density_of_conduction_states_at_300_K_per_cm3": 1.8e+20, "conduction_bottom_at": "zone-boundary point k = (0, 0.5, 1)", "distance_to_the_next_conduction_band_eV": 0.11, "hole_mass_mₑ": 3.4, "hole_masses_by_direction_mₑ": {"in the ab plane": 2.5, "along c": 11}, "hole_density_of_states_mass_mₑ": 3.0, "effective_density_of_valence_states_at_300_K_per_cm3": 1.3e+20, "valence_top_at": "Γ", "distance_to_the_next_valence_band_eV": 0.0}, "ground_state": {"method": "r²SCAN", "program": "dft", "energy_above_hull_meV_per_atom": 9, "magnetic_order": "none"}, "notes_on_the_results": {"on_the_method": {"known_error": "We have no test on bands as narrow as its holes', whose masses depend strongly on the functional, and whose real carriers often hop as small polarons."}}, "run_times": {"this_property": ["r²SCAN single point with band energies, 6 runs (42 atoms, 25 k-points): from 13 s (bands at 16 k-points) to 84 s (bands at 320 k-points) on 16 vCPUs (AMD EPYC), summing to 5.2 min.", "BoltzTraP2, band interpolation and Boltzmann transport (42 atoms, 6 bands, 435 irreducible k-points): 7 s on 4 vCPUs (AMD EPYC).", "Together these used 83 vCPU-minutes."]}}